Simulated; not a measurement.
{"formula": "Cd3BeS4", "space_group": "P-43m", "property": "electric field gradients and quadrupole couplings", "method": {"name": "r²SCAN", "program": "dft", "known_error": "In our tests on 74 crystals, 83 quadrupole couplings of various elements lay typically 10% from the measured ones, and within 25% four times in five, though small ones can be far off."}, "notes": ["The gradients are for atoms at rest. Vzz is the tensor's principal value of largest size. A coupling is the size of eQVzz/h, for the isotope's tabulated quadrupole moment Q (Stone, IAEA, INDC(NDS)-0833, 2021).", "The remaining notes are on the crystal's structure and ground state.", "The gap in r²SCAN is typically 20 to 30% too narrow, by our tests."], "values": {"sites": {"Cd": {"Vzz_1e21_V_per_m2": 7.9, "asymmetry": 0.0}, "Be": {"Vzz_1e21_V_per_m2": 0.0}, "S": {"Vzz_1e21_V_per_m2": 2.0, "asymmetry": 0.0, "Vzz_axis": "along ⟨111⟩ (towards a neighbouring Be)", "isotope": "33S", "quadrupole_coupling_size_MHz": 3.36, "highest_NQR_line_MHz": 1.68}}}, "structure": {"cell": {"a": 5.616}, "sites": [["Cd", "3c", 0, 0.5, 0.5], ["Be", "1a", 0, 0, 0], ["S", "4e", 0.2216, 0.2216, 0.2216]], "relaxed_in": "r²SCAN", "starting_structure": "a calculated one from the Alexandria database"}, "ground_state": {"method": "r²SCAN", "program": "dft", "energy_above_hull_meV_per_atom": 51, "magnetic_order": "none"}, "notes_on_the_results": {"notes": ["Among the atoms of S, Vzz lies along 4 different directions.", "By Löwdin's projections, S's p orbital along the axis of Vzz holds 1.61 electrons, and the two across it 1.72 each on average. These counts move charge from anions to cations, so they compare only between sites with like neighbours, and to about 0.03 electron. In our tests an imbalance of under 0.2 electron followed the gradient poorly."]}, "run_times": {"this_property": ["r²SCAN single point with electric field gradients (8 atoms, 256 k-points): 5 s on 4 vCPUs (AMD EPYC).", "r²SCAN single point (8 atoms, 256 k-points): 9 s on 4 vCPUs (AMD EPYC).", "Together these used 56 vCPU-seconds."]}}